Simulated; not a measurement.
{"material": "amorphous Sn₅₅Ga₂₅Si₂₀ oxide", "nominal_atomic_percent": {"Ga": 8.7, "O": 65.22, "Si": 6.96, "Sn": 19.13}, "how_its_cells_were_made": "The learned potential PET-MAD-S 1.6 cooled 6 melts of about 100 atoms (starting temperature 3200 to 3800 K) at 71 to 83 K/ps, with its pressure corrected to DFT's, to 45% of their starting temperature, and then to 300 K in a few ps. VASP, in r²SCAN+rVV10 without spin, then relaxed each glass's atoms and volume at 0 K. Springs kept the hot anions from pairing. So fast a quench leaves more disorder than a real glass has, and the composition may really crystallise or unmix.", "cell": "Number 1 of 6. One cell's values scatter about the glass's.", "atoms_in_the_cell": {"Ga": 8, "O": 64, "Si": 7, "Sn": 19}, "structure": {"method": "A learned potential's quench, last relaxed in r²SCAN+rVV10 by our DFT code.", "cubic_cell_side_angstrom": 10.724, "positions_angstrom": {"Ga": [[4.61, 1.31, 0.13], [1.18, 4.09, 7.27], [2.04, 1.38, 5.77], [8.98, 2.95, 8.3], [5.75, 3.41, 7.56], [7.17, 6.1, 8.12], [5.09, 6.2, 5.66], [5.46, 4.75, 2.97]], "O": [[7.39, 1.09, 5.97], [3.24, 5.99, 5.25], [8.96, 9.52, 5.86], [3.8, 6.07, 9.82], [8.92, 0.79, 9.75], [8.79, 2.03, 3.82], [0.36, 1.62, 4.99], [8.89, 3.45, 10.14], [1.76, 0.69, 7.38], [5.86, 6.09, 4.05], [2.7, 8.18, 2.93], [5.1, 2.41, 6.22], [1.76, 7.98, 0.65], [9.86, 1.39, 7.37], [6.0, 7.55, 8.88], [6.98, 10.02, 0.31], [9.76, 10.61, 3.6], [6.78, 5.25, 9.7], [7.14, 3.75, 2.64], [5.13, 10.47, 6.14], [8.68, 4.8, 7.76], [3.98, 3.7, 3.48], [8.83, 5.56, 0.84], [10.61, 9.65, 8.1], [0.93, 7.34, 6.54], [8.72, 7.93, 9.56], [0.67, 0.91, 9.69], [2.28, 3.92, 10.1], [1.15, 5.97, 3.63], [0.32, 6.54, 9.18], [9.96, 7.84, 1.95], [3.04, 9.0, 5.51], [7.78, 9.22, 2.66], [8.21, 7.14, 6.92], [10.18, 1.92, 1.16], [5.26, 8.01, 6.25], [4.63, 0.15, 1.62], [3.24, 8.67, 8.52], [4.48, 3.53, 8.85], [9.16, 6.7, 4.24], [3.21, 5.81, 1.82], [6.33, 2.16, 0.17], [5.55, 4.91, 1.13], [0.27, 4.7, 5.81], [3.57, 2.4, 1.2], [7.17, 2.42, 8.28], [2.51, 5.26, 7.89], [3.09, 0.75, 4.5], [1.55, 0.35, 2.21], [2.35, 3.21, 6.09], [1.55, 3.13, 2.96], [4.42, 8.0, 0.97], [9.73, 4.15, 3.19], [6.86, 7.52, 1.13], [0.48, 8.69, 4.0], [7.09, 9.95, 8.11], [5.75, 1.28, 3.92], [5.21, 9.09, 3.79], [7.98, 4.21, 5.18], [10.15, 9.99, 0.72], [0.1, 3.59, 8.61], [0.62, 5.02, 1.04], [5.88, 5.23, 7.03], [4.97, 0.3, 9.31]], "Si": [[5.87, 1.18, 5.53], [10.17, 0.77, 0.04], [3.0, 7.39, 1.54], [8.34, 3.57, 3.75], [4.6, 9.18, 5.23], [3.38, 4.65, 9.18], [0.38, 0.48, 8.14]], "Sn": [[9.17, 8.71, 3.99], [9.21, 5.58, 5.95], [3.99, 1.56, 3.03], [5.56, 6.6, 10.64], [10.25, 4.98, 10.08], [2.17, 4.41, 4.48], [5.13, 9.18, 8.1], [6.99, 0.74, 9.52], [1.88, 7.29, 8.27], [0.1, 1.57, 2.98], [1.91, 7.56, 4.8], [8.5, 8.64, 0.66], [2.38, 4.06, 1.32], [8.81, 8.86, 7.82], [0.95, 9.22, 2.05], [10.14, 5.9, 2.46], [9.23, 0.8, 5.41], [7.31, 4.01, 0.52], [5.86, 9.26, 1.94]]}}, "density": {"method": "The volume that VASP's r²SCAN+rVV10 gave after the learned potential's quench.", "known_error": "It was 4% from the measured density (root mean square) in 45 oxide glasses and dense films.", "g_per_cm3": 5.43}, "thermal_conductivity": {"method": "Calculated by the harmonic theory of Allen and Feldman, in r²SCAN+rVV10 without spin, by our plane-wave PAW DFT code. That relaxed the cell's atoms again at its volume, to 0.003 eV/Å, and found its force constants by perturbation theory, at 500 eV and Γ. They were interpolated to 4×4×4 wavevectors, with the long-ranged forces of the Born charges. A mode's diffusivity sums its couplings to the others by the heat flux, and we gave that sum's delta function a Gaussian's standard deviation of 1.2 meV, which is four spacings of the lower half of the modes. The modes have Bose–Einstein statistics, and the structure is frozen at every temperature. Anharmonicity, the long free paths of sound waves, any electrons' heat and a film's interfaces are left out.", "known_error": "It usually reads low, and it failed its check on films. For about 55 bulk oxide glasses at room temperature, it gave a median 0.8 of the measured value, and 0.65 to 1.1 for eight in ten. About a quarter of those were measured as diffusivities, which we multiplied by our own heat capacities. For 19 oxide and nitride films the median was 0.8 too, but that range was 0.5 to 1.6, and it predicted the changes between one laboratory's films no better than assuming none. In–Zn and In–Ga–Zn oxides read 0.45 to 0.75, and no oxide of Hf or Zr could be checked. Other temperatures are nearly unchecked, and the cold values can be much lower still, as Si₃N₄'s was at 100 K.", "at_300_k_w_per_m_k": 0.734, "along_x_y_and_z_at_300_k_w_per_m_k": [0.659, 0.748, 0.797], "by_temperature_w_per_m_k": {"100 K": 0.408, "150 K": 0.54, "200 K": 0.629, "250 K": 0.691, "300 K": 0.734, "400 K": 0.789, "500 K": 0.819, "600 K": 0.837}}, "dielectric_response": {"method": "Perturbation theory in r²SCAN+rVV10 by our DFT code, on a shifted 2×2×2 mesh, with the ions' part from the harmonic modes at Γ. One soft mode can dominate that part in a cell.", "known_error": "These weren't themselves checked against measurements. In 356 oxide cells both constants were a median 2% above those of a method in VASP, whose static constant erred by about 25% against measured oxides. That one was 1.6 to 1.8 times too high for five of nine films with much La or Zr, and only 0.4 to 0.6 of the four highest measured constants, those of Nb₂O₅, SrTa₂O₆, LaLuO₃ and a bismuth borate.", "electronic_dielectric_constant": 3.7, "static_dielectric_constant": 11.5, "mean_born_charges_e": {"Ga": 2.98, "O": -1.94, "Si": 3.32, "Sn": 4.05}}, "run_times": ["r²SCAN+rVV10 relaxation, perturbation theory with a field and Allen–Feldman sums in our DFT code (98 atoms): 482 s on 16 vCPUs (AMD EPYC)."]}